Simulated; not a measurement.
{"formula": "Zn3Fe4Mo6O24", "space_group": "P-1", "property": "relaxed structure and formation energy", "method": {"name": "r²SCAN+U (U = 2.5 eV on Fe and 2.7 eV on Mo)", "program": "dft", "known_error": "On oxides and halides with a U in our tests, it missed measured formation enthalpies by 0.03 eV per atom and volumes by 1% on average. Its competing phases and elements may have used any of our builds. Put on one zero, their energies agreed within 0.13 meV per atom in nine of ten, but about one magnetic run in fifty ended in another state."}, "notes": ["DFT took every step of the relaxation. No distortion of lower symmetry was looked for, except any that an order of spins or orbitals brings, so the crystal may be unstable against one.", "The hull is built from a list of measured and predicted phases of these elements, in the same method. Most of those were relaxed by a learned potential and then loosely by DFT, which in a few left the potential's cell as it was.", "The energies of the metals with a U, and of O₂, F₂ and Cl₂, each have a shift that is fitted to measured formation enthalpies.", "A label such as Zn1 counts that element's sites, in the structure's order.", "The formation energy is relative to hcp Zn, Fe's fitted energy, Mo's fitted energy and O₂'s fitted energy.", "The gap in r²SCAN+U may be too narrow, but a U on Mo or W can also open a gap in a crystal that is really a metal.", "r²SCAN+U can choose the wrong magnetic order, or give one to a crystal that really has none."], "caution": "Some of these results are doubtful; see the notes after them.", "values": {"formation_energy_eV_per_atom": -1.795, "energy_above_hull_meV_per_atom": 87, "band_gap_eV": 1.21, "gap_is_direct": false, "least_direct_gap_eV": 1.27, "density_g_per_cm3": 4.46, "volume_Å3_per_atom": 13.87, "magnetic_order": "ferrimagnetic", "kind_of_order_is_decided_in_this_method": false, "net_moment_μB_per_formula_unit": 14.0, "dimensions_of_bonding": 3, "is_polar": false, "nearest_neighbours_Å": {"Mo–O": 1.74, "Zn–O": 1.95, "Fe–O": 1.99}, "neighbours": {"Zn1": "6 O (2 at 2.01, 2 at 2.07 and 2 at 2.77 Å) [ZnO₄ square]", "Zn2": "5 O at 1.95 to 2.13 Å", "Fe1 and Fe2": "6 O at 1.99 to 2.39 Å [FeO₆ octahedron, uneven bonds, angles 75 to 114°]", "Mo1 and Mo3": "4 O at 1.74 to 1.81 Å [MoO₄ tetrahedron, angles 102 to 114°]", "Mo2": "4 O at 1.76 to 1.90 Å [MoO₄ tetrahedron, angles 102 to 123°]", "O1, O4, O6, O10 and O12": "1 Mo at 1.79 to 1.90 Å, 1 Fe at 2.01 to 2.22 Å and 1 Zn at 1.99 to 2.13 Å", "O2": "1 Mo at 1.77 Å and 2 Fe at 2.04 and 2.39 Å", "O3": "1 Mo at 1.75 Å and 1 Zn at 2.07 Å (Mo–O–Zn 148°)", "O5, O7 and O11": "1 Mo at 1.74 to 1.76 Å and 1 Fe at 1.99 to 2.08 Å (Mo–O–Fe 148 to 169°)", "O8": "1 Mo at 1.80 Å and 2 Zn at 1.95 and 2.77 Å", "O9": "1 Mo at 1.80 Å and 2 Fe at 2.14 and 2.20 Å"}, "shortest_distances_of_other_pairs_Å": {"Zn–Fe": 3.14, "Fe–Fe": 3.23, "Fe–Mo": 3.27, "Zn–Mo": 3.31, "Mo–Mo": 3.62, "Zn–Zn": 3.96}, "lowest_mixture_of_other_formulas": [{"formula": "ZnMoO4", "space_group": "P2/c", "share_of_atoms": 0.486, "formation_energy_eV_per_atom": -1.896, "structure_is_from": "the Materials Project"}, {"formula": "Fe2O3", "space_group": "R-3c", "share_of_atoms": 0.27, "formation_energy_eV_per_atom": -1.703, "structure_is_from": "the Materials Project"}, {"formula": "MoO2", "space_group": "P4_2/mnm", "share_of_atoms": 0.243, "formation_energy_eV_per_atom": -2.052, "structure_is_from": "the Materials Project"}], "energy_above_that_mixture_meV_per_atom": 87, "lower_form_from_a_second_start": {"space_group": "P-1", "cell": {"a": 7.32, "b": 7.876, "c": 9.187, "alpha": 103.72, "beta": 103.8, "gamma": 100.63}, "sites": [["Zn", "1a", 0, 0, 0], ["Zn", "2i", 0.2508, 0.8057, 0.2203], ["Fe", "2i", 0.067, 0.706, 0.4971], ["Fe", "2i", 0.4001, 0.4485, 0.1219], ["Mo", "2i", 0.0872, 0.5664, 0.8601], ["Mo", "2i", 0.2395, 0.1819, 0.7738], ["Mo", "2i", 0.4102, 0.2646, 0.4436], ["O", "2i", 0.0028, 0.2638, 0.725], ["O", "2i", 0.0411, 0.581, 0.6582], ["O", "2i", 0.1267, 0.8039, 0.9833], ["O", "2i", 0.153, 0.5225, 0.1075], ["O", "2i", 0.1544, 0.9589, 0.6607], ["O", "2i", 0.2347, 0.1744, 0.9669], ["O", "2i", 0.2401, 0.2716, 0.5568], ["O", "2i", 0.289, 0.0692, 0.284], ["O", "2i", 0.3258, 0.4972, 0.8832], ["O", "2i", 0.3619, 0.7698, 0.4672], ["O", "2i", 0.4362, 0.4353, 0.3474], ["O", "2i", 0.4962, 0.2378, 0.7979]]}}, "structure": {"cell": {"a": 7.084, "b": 8.053, "c": 9.981, "alpha": 102.99, "beta": 104.14, "gamma": 103.19}, "sites": [["Zn", "1a", 0, 0, 0], ["Zn", "2i", 0.2814, 0.7815, 0.2753], ["Fe", "2i", 0.0539, 0.7249, 0.5056], ["Fe", "2i", 0.3764, 0.4473, 0.1084], ["Mo", "2i", 0.1032, 0.5907, 0.8299], ["Mo", "2i", 0.2258, 0.1727, 0.7803], ["Mo", "2i", 0.4026, 0.2271, 0.3929], ["O", "2i", 0.0118, 0.2554, 0.6965], ["O", "2i", 0.0752, 0.5768, 0.6462], ["O", "2i", 0.1315, 0.8124, 0.9185], ["O", "2i", 0.1276, 0.5268, 0.1462], ["O", "2i", 0.1691, 0.9589, 0.6593], ["O", "2i", 0.206, 0.1933, 0.969], ["O", "2i", 0.2373, 0.2696, 0.4903], ["O", "2i", 0.2799, 0.0167, 0.2545], ["O", "2i", 0.3246, 0.5294, 0.9097], ["O", "2i", 0.3631, 0.769, 0.4814], ["O", "2i", 0.4438, 0.3859, 0.3011], ["O", "2i", 0.4953, 0.2751, 0.7959]], "relaxed_in": "r²SCAN+U (U = 2.5 eV on Fe and 2.7 eV on Mo)", "before_relaxation": {"source": "a calculated one from the Materials Project", "space_group": "P-1", "cell": {"a": 7.093, "b": 8.303, "c": 10.326, "alpha": 104.44, "beta": 104.54, "gamma": 102.73}, "sites": [["Zn", "1a", 0, 0, 0], ["Zn", "2i", 0.2858, 0.7849, 0.2906], ["Fe", "2i", 0.0483, 0.7139, 0.5076], ["Fe", "2i", 0.3774, 0.4568, 0.1076], ["Mo", "2i", 0.1051, 0.5947, 0.8294], ["Mo", "2i", 0.2213, 0.1601, 0.7774], ["Mo", "2i", 0.4044, 0.2269, 0.3788], ["O", "2i", 0.0077, 0.2348, 0.6803], ["O", "2i", 0.0785, 0.5675, 0.6464], ["O", "2i", 0.1236, 0.8138, 0.9159], ["O", "2i", 0.1254, 0.5312, 0.1532], ["O", "2i", 0.1832, 0.9426, 0.6719], ["O", "2i", 0.2017, 0.196, 0.9633], ["O", "2i", 0.2371, 0.2882, 0.4683], ["O", "2i", 0.2782, 0.0081, 0.2533], ["O", "2i", 0.3273, 0.5387, 0.9177], ["O", "2i", 0.3599, 0.7578, 0.4874], ["O", "2i", 0.4478, 0.3644, 0.276], ["O", "2i", 0.4881, 0.2744, 0.7806]]}}, "notes_on_the_results": {"notes": ["A second start reached a lower form with another magnetic state, so the kind of order isn't decided.", "Through its 6 O, Zn1 shares corners with 2 Zn (Zn–O–Zn 113°), 2 Fe and 6 Mo. Through its 5 O, Zn2 shares edges with 2 Fe, and corners with 1 Zn (Zn–O–Zn 113°) and 5 Mo. Through its 6 O, Fe1 shares edges with 1 Zn and 1 Fe, and corners with 6 Mo. Through its 6 O, Fe2 shares edges with 1 Zn and 1 Fe, and corners with 1 Zn and 6 Mo. Through its 4 O, Mo1 shares corners with 2 Zn and 5 Fe. Through its 4 O, Mo2 shares corners with 3 Zn and 4 Fe. Through its 4 O, Mo3 shares corners with 3 Zn and 3 Fe.", "Started from a learned potential's guess instead, DFT relaxes the crystal into another form, with space group P-1 and 13.06 Å³ per atom, which is 13 meV per atom lower, and which the energy above the hull doesn't count. That form is ferromagnetic, with moments of up to 3.41 μB within atomic spheres.", "Neighbours in that form: Zn1 has 4 O (2 at 1.94 and 2 at 2.12 Å) [ZnO₄ square]. Zn2 has 6 O at 1.97 to 2.32 Å [ZnO₆ octahedron, uneven bonds, angles 77 to 106°]. Fe1 and Fe2 have 6 O at 1.98 to 2.32 Å. Mo1 has 6 O (4 at 1.84 to 1.90 and 2 at 2.30 to 2.33 Å). Mo2 has 6 O (4 at 1.72 to 1.95 and 2 at 2.27 to 2.35 Å) [MoO₆ octahedron, uneven bonds, angles 73 to 105°]. Mo3 has 5 O (4 at 1.76 to 1.80 and 1 at 2.52 Å) [MoO₄ tetrahedron, angles 102 to 117°]. O1 and O4 have 2 Mo (1 at 1.89 to 1.95 and 1 at 2.30 to 2.33 Å), 1 Zn at 2.05 to 2.13 Å and 1 Fe at 1.98 to 2.06 Å. O2 has 1 Mo at 1.84 Å and 2 Fe at 1.99 and 2.25 Å. O3 has 1 Mo at 1.87 Å and 2 Zn at 1.94 and 2.15 Å. O5 has 1 Mo at 1.72 Å and 1 Fe at 2.07 Å (Mo–O–Fe 171°). O6 and O10 have 1 Mo at 1.77 to 1.80 Å, 1 Zn at 2.12 to 2.32 Å and 1 Fe at 2.22 Å. O7 and O11 have 2 Mo (1 at 1.78 to 1.80 and 1 at 2.27 to 2.52 Å) and 1 Fe at 2.05 to 2.23 Å. O8 has 1 Mo at 1.76 Å and 1 Zn at 1.97 Å (Mo–O–Zn 142°). O9 has 2 Mo at 1.90 and 2.35 Å and 2 Fe at 1.99 and 2.27 Å. O12 has 1 Mo at 1.80 Å, 1 Zn at 1.98 Å (Mo–O–Zn 157°) and 1 Fe at 2.32 Å. The shortest Fe–Fe distance is 3.13 Å, Fe–Mo 3.18 Å, Zn–Mo 3.20 Å, Zn–Fe 3.21 Å, Zn–Zn 3.25 Å and Mo–Mo 3.40 Å.", "The other values and the later notes are of the crystal, and not of that form.", "The ZnMoO₄ in the mixture lies 7 meV per atom below a measured form, which is in space group P-1 (COD 1528282).", "No other structure of this formula was found to lie lower.", "The magnetic order is undecided, since the lowest states are too close to rank with confidence.", "The gap depends on the order: in r²SCAN+U and on the same k-points, another state, with opposed spins and no net moment, has a gap that is 0.05 eV wider.", "Occupations of the d shells' natural orbitals, out of 1 for each spin, with U = 2.5 eV on Fe and 2.7 eV on Mo: Fe1, majority 1.00, 0.99 × 2, 0.98 × 2 and minority 0.95, 0.12, 0.09, 0.06, 0.03; Fe2, majority 1.00 × 2, 0.99 × 2, 0.98 and minority 0.96, 0.13, 0.08, 0.04, 0.03; Mo1, majority 0.41, 0.40 × 3, 0.39 and minority 0.41, 0.39 × 2, 0.38, 0.37; Mo2, majority 0.95, 0.39, 0.37, 0.34, 0.33 and minority 0.38, 0.35, 0.34, 0.33, 0.25. Other sites are left out.", "The electrons with a U may settle in several states, and this is the lowest that a search found in this cell.", "The band gap is indirect, from the zone-boundary point k = (−0.5, 0.5, 0.5) to a point near k = (0.16, 0.24, 0.02). Both edges of the gap belong to the minority spin. The least direct gap within one spin lies at a point near k = (0.23, 0.34, −0.09). Here k is in the reciprocal axes of the conventional cell."]}, "run_times": {"relaxation_and_ground_state": ["The learned potential PET-OMat, first guess at the structure, which DFT may not use (37 atoms): 30 s on 4 vCPUs (AMD EPYC).", "r²SCAN+U single point, 170 runs: from 9 s (37 atoms, 24 k-points, light settings) to 5.5 min (74 atoms, 36 k-points, spin-polarised, light settings) on 16 vCPUs, summing to 3.5 h.", "r²SCAN+U search for the lowest filling of the orbitals, 3 runs (37 atoms, 6 k-points, spin-polarised, light settings): 2.8 to 48 min each on 4 vCPUs (Intel Xeon), summing to 68 min.", "r²SCAN+U search for the lowest filling of the orbitals (37 atoms, 8 k-points, spin-polarised, light settings): 48 s on 16 vCPUs (Intel Xeon).", "r²SCAN+U relaxation, 13 runs (spin-polarised): from 46 s (37 atoms, 24 k-points, 2 steps) to 14 min (74 atoms, 12 k-points, 26 steps) on 16 vCPUs, summing to 52 min.", "r²SCAN+U single point with band energies, 3 runs (37 atoms, 96 k-points, spin-polarised): from 68 s (bands at 45 k-points) to 1.9 min (bands at 107 k-points) on 16 vCPUs (AMD EPYC), summing to 4.5 min.", "Together these used 75 vCPU-hours."]}}